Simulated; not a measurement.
{"formula": "NaCu2SbCl6", "space_group": "R-3", "property": "refractive index and optical absorption", "method": {"name": "r²SCAN+rVV10 by independent particles, moved to HSE06's gap, without excitons, local fields, phonons or spin–orbit coupling", "program": "dft", "known_error": "In our tests on 54 crystals with direct gaps over 1.2 eV, it missed the refractive index measured below the gap by 3% on average, while Abbe numbers were about a quarter too high, and absorption near the edge was often only half the measured."}, "notes": ["If p, d or f levels of Sb form a band edge, spin–orbit coupling mixes them, which can shrink the spread between polarisations.", "The onsets share the error of HSE06's gap. In our tests on 80 compounds of Cu or Ag, HSE06 missed the measured gap by 0.35 eV on average, and was usually too narrow.", "Coordinates of k are in the reciprocal axes of the conventional cell.", "The remaining notes are on the crystal's structure and ground state.", "r²SCAN binds monovalent Cu in halides too weakly against divalent Cu and the metal, by 0.3 to 0.5 eV for each Cu atom in our tests against measurement. So it makes the real CuCl, CuBr and CuI unstable, and halides with less Cu too stable.", "r²SCAN+rVV10 puts Cu's and Ag's filled d levels too high, so such a compound's gap is typically 1 to 2 eV too narrow, and can close.", "With spin–orbit coupling a gap in r²SCAN+rVV10 is usually too narrow, so it needn't be nearer the real one than the gap without."], "caution": "Some of these results are doubtful; see the notes after them.", "values": {"refractive_index_at_long_wavelengths": 2.03, "electronic_permittivity": 4.14, "refractive_index_at_589_nm": 2.14, "refractive_index_at_589_nm_by_polarisation": {"across c": 2.2, "along c": 2.0}, "birefringence_at_long_wavelengths": 0.161, "birefringence_at_589_nm": 0.201, "abbe_number": 12, "onset_of_direct_absorption_at_1_per_μm_eV": 3.51, "onset_above_band_gap_eV": 0.28, "onset_of_direct_absorption_at_10_per_μm_eV": 3.69, "direct_absorption_at_589_nm_per_μm": 0, "efficiency_of_an_ideal_solar_cell_0.5_μm_thick_by_direct_absorption_percent": 1.1}, "structure": {"cell": {"a": 6.675, "c": 18.459}, "sites": [["Na", "3a", 0, 0, 0], ["Cu", "6c", 0, 0, 0.2459], ["Sb", "3b", 0, 0, 0.5], ["Cl", "18f", 0.0012, 0.3385, 0.0846]], "relaxed_in": "r²SCAN+rVV10", "starting_structure": "a calculated one from the Alexandria database"}, "ground_state": {"method": "r²SCAN+rVV10", "program": "dft", "energy_above_hull_meV_per_atom": 54, "magnetic_order": "none"}, "notes_on_the_results": {"notes": ["Every transition is moved up by 1.25 eV, which makes the least direct gap 3.51 eV, as in HSE06. The band gap in HSE06 is 3.23 eV, and without phonons nothing is absorbed between the two.", "The transition across r²SCAN+rVV10's least direct gap, at the zone-boundary point k = (0, 0, 1.5), is allowed: its Kane energy 2|p|²/m is 1.14 eV, as a mean over polarisations (1.7 across c and 0.00 along c). That is summed over the 2 transitions within about 0.03 eV of the lowest.", "Some polarisation reaches 1 per μm at 3.51 eV, and at 3.65 eV all of them do, a spread of 0.14 eV. By axis, it is first reached at 3.51 eV across c and 3.65 eV along c.", "Up to 11 eV, the mean ε₂, smoothed by 0.1 eV, has peaks of 6.5 at 4.0 eV, 6.1 at 5.9 eV and 6.9 at 7.5 eV.", "Spin–orbit coupling, which is left out, narrows the least direct gap by 0.19 eV, and may move the onsets by as much."]}, "run_times": {"this_property": ["HSE06 single point with band energies (10 atoms, 50 k-points, bands at 3 k-points): 23 s on 16 vCPUs (Intel Xeon).", "r²SCAN+rVV10 single point with independent-particle optics (10 atoms, 81 k-points, 97 bands, k·p interpolation between the k-points): 41 s on 4 vCPUs (Intel Xeon).", "r²SCAN+rVV10 single point with independent-particle optics (10 atoms, 81 k-points, 1 k-point for the optics, 18 empty bands): 25 s on 4 vCPUs (Intel Xeon).", "Together these used 11 vCPU-minutes."]}}